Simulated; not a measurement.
{"title": "The residual resistivity of amorphous RuSi", "composition, at.%": {"Ru": 50.0, "Si": 50.0}, "the perfect crystal": "RuSi (CsCl type), Pm-3m (221)", "series": ["The residual resistivity of amorphous Ru–Si", "The residual resistivity of RuSi (CsCl type) as it loses its order", "The residual resistivity of amorphous silicides"], "method": "The Kubo–Greenwood formula, summed by our own script on the levels and velocities of plane-wave PAW DFT in VASP 6.6.1, in r²SCAN, PBEsol and LDA, all on structures that PBEsol relaxed at 400 eV on 2×2×2 k-points. Each method has one self-consistent run on each cell, on 8 other inequivalent k-points, at 400 eV, with a Gaussian smearing of 0.1 eV and the PBE PAW datasets Si and Ru. The runs have no spin, and no moments were tried. A periodic cell conducts perfectly by itself, so each one's conductivity, as a mean over directions, was summed with an added scattering rate η of 0.1 to 0.5 eV (a Lorentzian's half width), and fitted to 1/(ρ + aη) + cη. The result is the cells' mean ρ, and the extrapolation is our own. The atoms are at rest, so it leaves out phonons, as well as grain boundaries, surfaces, spin–orbit coupling and localisation beyond the cell.", "structures found by": "Three glasses of 140 atoms in a cube were quenched on the learned potential PET-MAD-XS, which has no spin, with every mass set to 40 u. Each random packing was held at 4200 K for 4 ps, cooled to 1260 K at a fixed volume, in 20 ps, and then further at zero pressure. The learned potential PET-MAD relaxed its atoms, and PBEsol then relaxed those and its volume. That is a far faster quench than any real one, and a deposited film may be less dense, differently ordered, partly crystalline or of several phases.", "our tests": "We haven't tested the size of the glass's cell, or the speed of its quench.", "lab check": "This method missed its lab check on glasses. r²SCAN (or PBEsol, for one with moments) was off by a factor of 1.5 on average, where our limit for passing is 1.35, against the measured resistivities of 14 amorphous alloys of transition metals with Si, Al or N. It was too low for 12 of them, and sevenfold too low for the richest in Si. It also put two of Ti with Si in the wrong order, among three pairs that differ only in composition. All were of two elements, only one had N, and none had Cu, Ru, Rh, Ir, B, C, O or two transition metals.", "doubts": ["Some of these results are doubtful; see the notes after them."], "results": {"r²SCAN": {"the residual resistivity, in µΩ·cm": 407, "the same from each cell alone, µΩ·cm": [366, 492, 365], "the same from η of 0.2 to 0.6 eV, µΩ·cm": 394, "states at the Fermi level, per eV and atom": 0.4, "the perfect crystal's states there": 0.12, "energy over the perfect crystal, eV per atom": 0.248}, "PBEsol": {"the residual resistivity, in µΩ·cm": 370, "the same from each cell alone, µΩ·cm": [338, 434, 337], "the same from η of 0.2 to 0.6 eV, µΩ·cm": 358, "states at the Fermi level, per eV and atom": 0.44, "the perfect crystal's states there": 0.14, "energy over the perfect crystal, eV per atom": 0.275}, "LDA": {"the residual resistivity, in µΩ·cm": 364, "the same from each cell alone, µΩ·cm": [334, 425, 332], "the same from η of 0.2 to 0.6 eV, µΩ·cm": 353, "states at the Fermi level, per eV and atom": 0.44, "the perfect crystal's states there": 0.14, "energy over the perfect crystal, eV per atom": 0.271}}, "the methods' range, as % of their mean": 11, "each element's rough share of the states at the Fermi level within the atoms' spheres, in r²SCAN, %": {"Ru": 94, "Si": 6}, "the relaxed cells, in PBEsol": {"density, g/cm³": 7.96, "the perfect crystal's density, g/cm³": 8.67, "swelling over the perfect crystal with as many atoms, % by volume (unsure by 0.5 points or more)": 8.9, "shortest and typical distance from an atom of the first element to the nearest of the second, Å": {"Ru–Ru": [2.52, 2.78], "Ru–Si": [2.24, 2.35], "Si–Si": [2.37, 2.56]}}, "the first cell": {"vectors, Å": [[12.34, 0.0, 0.0], [0.0, 12.34, 0.0], [0.0, 0.0, 12.34]], "atoms, Å": [["Si", 10.57, 6.3, 10.84], ["Si", 2.32, 5.29, 6.54], ["Si", 0.42, 10.9, 0.13], ["Si", 2.98, 8.65, 11.04], ["Si", 11.1, 3.06, 1.99], ["Si", 2.54, 8.7, 1.13], ["Si", 11.86, 8.52, 8.68], ["Si", 10.55, 5.88, 7.58], ["Si", 1.55, 6.42, 9.77], ["Si", 3.64, 1.09, 8.2], ["Si", 6.44, 9.72, 4.36], ["Si", 5.76, 5.36, 3.11], ["Si", 11.84, 2.57, 7.97], ["Si", 10.23, 11.85, 9.63], ["Si", 3.97, 10.12, 7.54], ["Si", 8.75, 7.39, 4.22], ["Si", 7.96, 0.39, 6.74], ["Si", 0.35, 4.75, 11.56], ["Si", 2.08, 11.32, 9.54], ["Si", 1.84, 1.34, 4.57], ["Si", 1.74, 3.16, 2.52], ["Si", 4.6, 1.86, 3.54], ["Si", 7.0, 1.03, 0.94], ["Si", 4.69, 8.11, 9.35], ["Si", 6.14, 12.24, 9.92], ["Si", 4.31, 3.12, 12.24], ["Si", 10.97, 0.93, 3.92], ["Si", 11.81, 5.03, 4.17], ["Si", 9.29, 3.52, 8.95], ["Si", 8.67, 1.89, 11.23], ["Si", 10.06, 9.61, 0.31], ["Si", 6.51, 9.7, 10.55], ["Si", 2.51, 8.0, 6.53], ["Si", 10.23, 11.67, 6.08], ["Si", 8.04, 5.22, 7.14], ["Si", 3.64, 4.72, 9.89], ["Si", 8.87, 7.46, 1.6], ["Si", 0.3, 11.17, 7.61], ["Si", 11.7, 9.04, 2.46], ["Si", 10.62, 11.61, 2.03], ["Si", 1.23, 11.14, 4.72], ["Si", 7.99, 10.09, 6.67], ["Si", 10.16, 5.34, 1.41], ["Si", 8.4, 11.15, 11.27], ["Si", 5.56, 8.17, 6.22], ["Si", 0.12, 8.54, 11.17], ["Si", 5.74, 3.24, 9.44], ["Si", 10.63, 2.65, 5.88], ["Si", 5.25, 5.41, 6.78], ["Si", 8.39, 8.56, 8.82], ["Si", 4.21, 10.92, 1.89], ["Si", 2.19, 0.3, 1.38], ["Si", 11.28, 7.25, 5.75], ["Si", 8.31, 0.9, 3.3], ["Si", 0.86, 2.69, 10.31], ["Si", 2.37, 5.58, 3.13], ["Si", 11.73, 1.94, 12.21], ["Si", 5.04, 11.75, 5.24], ["Si", 3.86, 0.38, 11.21], ["Si", 1.8, 2.57, 6.76], ["Si", 6.43, 5.94, 10.25], ["Si", 6.06, 2.35, 7.12], ["Si", 1.81, 8.78, 4.12], ["Si", 6.26, 7.06, 0.24], ["Si", 8.15, 3.82, 0.76], ["Si", 2.9, 5.09, 0.39], ["Si", 6.69, 10.04, 1.93], ["Si", 4.48, 8.41, 3.17], ["Si", 7.58, 4.0, 4.7], ["Si", 10.01, 9.36, 5.33], ["Ru", 7.73, 9.05, 0.05], ["Ru", 6.85, 2.79, 2.67], ["Ru", 10.92, 1.83, 10.06], ["Ru", 1.24, 1.0, 8.53], ["Ru", 9.52, 2.87, 3.77], ["Ru", 2.91, 10.77, 12.29], ["Ru", 6.1, 12.08, 2.88], ["Ru", 3.9, 1.6, 5.81], ["Ru", 6.75, 7.84, 2.74], ["Ru", 4.85, 8.94, 0.76], ["Ru", 8.04, 11.38, 8.79], ["Ru", 3.29, 2.42, 10.11], ["Ru", 9.35, 1.68, 1.19], ["Ru", 1.28, 10.46, 2.33], ["Ru", 8.33, 11.2, 4.52], ["Ru", 8.99, 7.66, 6.66], ["Ru", 10.31, 3.85, 11.91], ["Ru", 3.56, 6.42, 8.24], ["Ru", 11.19, 7.43, 0.54], ["Ru", 2.6, 11.72, 6.54], ["Ru", 10.11, 8.6, 10.47], ["Ru", 9.68, 5.26, 5.31], ["Ru", 5.99, 1.76, 11.33], ["Ru", 10.32, 10.05, 7.88], ["Ru", 7.6, 1.73, 9.0], ["Ru", 10.62, 11.98, 11.99], ["Ru", 8.42, 2.95, 6.63], ["Ru", 3.96, 6.61, 5.1], ["Ru", 5.51, 12.16, 7.54], ["Ru", 0.35, 9.18, 6.19], ["Ru", 11.46, 4.63, 9.39], ["Ru", 1.89, 2.9, 0.25], ["Ru", 0.22, 4.94, 1.6], ["Ru", 1.47, 6.86, 12.03], ["Ru", 7.63, 3.99, 10.66], ["Ru", 12.22, 10.54, 10.07], ["Ru", 4.37, 1.09, 1.26], ["Ru", 11.3, 10.94, 4.15], ["Ru", 6.22, 9.53, 8.23], ["Ru", 3.9, 9.57, 5.08], ["Ru", 5.88, 11.4, 12.26], ["Ru", 12.25, 4.35, 6.44], ["Ru", 10.85, 6.84, 3.15], ["Ru", 9.38, 9.34, 2.89], ["Ru", 0.02, 2.79, 4.0], ["Ru", 1.12, 6.63, 4.95], ["Ru", 1.19, 0.48, 11.28], ["Ru", 8.49, 6.15, 12.07], ["Ru", 5.97, 4.75, 0.61], ["Ru", 2.15, 9.0, 8.71], ["Ru", 0.53, 6.69, 7.7], ["Ru", 8.45, 11.48, 1.36], ["Ru", 6.59, 1.24, 5.08], ["Ru", 1.08, 7.42, 2.3], ["Ru", 8.21, 5.36, 2.74], ["Ru", 3.3, 12.07, 3.71], ["Ru", 4.01, 3.78, 2.26], ["Ru", 2.51, 3.83, 4.78], ["Ru", 6.82, 6.36, 5.16], ["Ru", 5.27, 3.8, 5.0], ["Ru", 12.32, 0.91, 1.77], ["Ru", 4.12, 6.53, 1.86], ["Ru", 4.13, 3.62, 7.68], ["Ru", 8.84, 6.11, 9.26], ["Ru", 10.04, 0.89, 7.66], ["Ru", 0.05, 0.69, 6.02], ["Ru", 4.29, 6.54, 11.26], ["Ru", 1.64, 4.15, 8.62], ["Ru", 6.52, 6.85, 8.02], ["Ru", 4.3, 10.63, 9.91]]}, "notes_on_the_results": {"doubts": ["Above about 300 µΩ·cm, localisation and the functionals' too small gaps matter, so the true value may be far higher."]}, "run_times": ["melting and quenching, on the learned potential PET-MAD-XS, 3 runs (140 atoms): 768 to 1,142 s each on 4 vCPUs (Intel Xeon).", "relaxations with the learned potential PET-MAD, and not DFT, 4 runs (140 to 212 atoms): 30 to 35 s each on 4 vCPUs (AMD EPYC).", "PBEsol relaxation, in VASP, 6 runs (140 to 212 atoms): 320 to 1,657 s each on 32 vCPUs (AMD EPYC, Intel Xeon).", "r²SCAN single point with optical matrix elements, in VASP, 6 runs (140 to 212 atoms): 970 to 1,770 s each on 32 vCPUs (AMD EPYC).", "PBEsol single point with optical matrix elements, in VASP, 6 runs (140 to 212 atoms): 364 to 1,238 s each on 32 vCPUs (AMD EPYC, Intel Xeon).", "LDA single point with optical matrix elements, in VASP, 6 runs (140 to 212 atoms): 547 to 1,498 s each on 32 vCPUs (AMD EPYC, Intel Xeon)."]}